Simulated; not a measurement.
{"series": "Ga in place of Al at the dislocations of AlN", "what_changes": "the dislocation", "about": "These values are gathered from the members' own records, and the series may have further members that aren't given here. A pair of members is compared in the methods that have both. The methods disagree on it if two put it in opposite orders, each by more than any stated margin, and it's otherwise too close to tell if one is within that margin. Signs are counted likewise. A percentage is null where the mean size is within the margin. Agreement between methods doesn't show that they're right.", "quantities": [{"quantity": "the binding energy at the best place found, with the Fermi level at mid-gap unless a note says otherwise, in eV (positive for attraction)", "methods_and_checks": ["Plane-wave PAW DFT, on periodic arrays of dislocations 1 to 4 nm apart. r²SCAN relaxed the structures, and the other methods are single points. This kind of calculation missed its small check against measurements. In Si, r²SCAN binds neutral O 44% and neutral B 90% more strongly than measured, and neutral Au 53% more weakly, though measurements average over sites. A weaker check of sites, mostly against images of nitride alloys, passed with 9 of 10: in eight cases in GaN, AlN and diamond (four from one experiment) r²SCAN puts the solute on the observed side of the core, as its size alone would, and in GaN it picks the dislocation that gathers more Al, but not the one that gathers more Mg. Binding energies in other hosts, and the charge levels, are unchecked."], "members": [{"member": "perfect basal screw dislocation (shuffle set)", "r²SCAN": 0.24, "HSE06": 0.22, "dielectric-dependent r²SCAN hybrid": 0.22}, {"member": "threading edge (a-type) dislocation (4 ring)", "note": "Its record lists doubts.", "r²SCAN": 0.41, "HSE06": 0.4, "dielectric-dependent r²SCAN hybrid": 0.38}, {"member": "threading screw (c-type) dislocation", "r²SCAN": 0.29, "HSE06": 0.27, "dielectric-dependent r²SCAN hybrid": 0.26}, {"member": "threading mixed (a+c) dislocation", "note": "Its record lists doubts.", "r²SCAN": 0.3, "HSE06": 0.29, "dielectric-dependent r²SCAN hybrid": 0.28}], "agreement": {"margin": 0.03, "all methods": {"on_each_member's_sign": {"agree": 4, "disagree": 0}, "on_each_pair's_order": {"agree": 5, "disagree": 0, "too_close_to_tell": 1}}, "HSE06 against r²SCAN": {"on_each_member's_sign": {"agree": 4, "disagree": 0}, "on_each_pair's_order": {"agree": 5, "disagree": 0, "too_close_to_tell": 1}, "mean_difference": -0.015, "mean_absolute_difference_as_percent_of_the_mean_size": 4.8, "mean_absolute_difference_in_changes_between_members_as_percent_of_their_mean_size": 7.7}, "dielectric-dependent r²SCAN hybrid against r²SCAN": {"on_each_member's_sign": {"agree": 4, "disagree": 0}, "on_each_pair's_order": {"agree": 5, "disagree": 0, "too_close_to_tell": 1}, "mean_difference": -0.025, "mean_absolute_difference_as_percent_of_the_mean_size": 8.1, "mean_absolute_difference_in_changes_between_members_as_percent_of_their_mean_size": 7.7}}}]}